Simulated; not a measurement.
{"formula": "Bi2ZnTiO6", "space_group": "Cm", "property": "Seebeck coefficient against doping and temperature", "of": {"carriers": "holes"}, "method": {"name": "Boltzmann equation at a constant relaxation time, on r²SCAN's bands with spin–orbit coupling and without rVV10", "program": "Our DFT code and BoltzTraP2 26.3.1", "known_error": "In our only tests with gaps over 1 eV in r²SCAN, on three oxides and TiCoSb, whose gaps reach 2.2 eV, it fell short of all 14 measured coefficients, typically by a third. Our checks add no k-points between the lines that a note describes, so a value can occasionally be off by several times what they show, above all where many bands cross near an edge, as in a supercell."}, "notes": ["Each mass is that of one parabolic band with as many holes and the same conductivity or Seebeck coefficient.", "While one sign of carrier conducts, the coefficient depends on how the relaxation time changes with energy, and not on its length. The second set of values has scattering in proportion to the density of states, which in doped crystals missed measurements by more, nearly always falling short, and sometimes had the wrong sign.", "The highest power factor is sought among the dopings of 10¹⁷ to 10²¹ per cm³ that give the coefficient the carriers' own sign, and leave the Fermi level within 0.5 eV of the gap.", "Doping only moves the Fermi level in the static crystal's bands, which is crude at 10²¹ per cm³. Phonon drag and polarons are left out, and whether the crystal can be so doped or so heated isn't calculated.", "The remaining notes are on the crystal's structure and ground state.", "The gap in r²SCAN+rVV10 is typically 20 to 30% too narrow, by our tests.", "With spin–orbit coupling a gap in r²SCAN+rVV10 is usually too narrow, so it needn't be nearer the real one than the gap without."], "caution": "Some of these results are doubtful; see the notes after them.", "structure": {"cell": {"a": 5.399, "b": 5.348, "c": 9.383, "beta": 90.9}, "sites": [["Bi", "2a", 0, 0, 0], ["Bi", "2a", 0.0687, 0, 0.534], ["Zn", "2a", 0.4973, 0, 0.7973], ["Ti", "2a", 0.4981, 0, 0.3105], ["O", "2a", 0.4569, 0, 0.5896], ["O", "2a", 0.4983, 0, 0.1291], ["O", "4b", 0.229, 0.2408, 0.3674], ["O", "4b", 0.2452, 0.2496, 0.8741]], "relaxed_in": "r²SCAN+rVV10", "starting_structure": "a calculated one from the Materials Project"}, "values": {"net_doping_per_cm3": [1e+18, 1e+19, 1e+20, 1e+21], "seebeck_coefficient_microvolt_per_K": {"300 K": [559, 360, 164, 26], "600 K": [620, 421, 224, 53], "900 K": [655, 458, 260, 80]}, "seebeck_coefficient_with_scattering_by_density_of_states_microvolt_per_K": {"300 K": [554, 356, 158, 17], "600 K": [611, 412, 214, 37], "900 K": [638, 444, 246, 59]}, "seebeck_coefficient_by_axis_microvolt_per_K": {"best conducting": {"300 K": [559, 361, 164, 26], "600 K": [620, 422, 224, 53], "900 K": [656, 458, 260, 80]}, "second": {"300 K": [558, 360, 163, 25], "600 K": [619, 421, 223, 52], "900 K": [655, 457, 259, 79]}, "third": {"300 K": [null, null, null, 57], "600 K": [null, null, 300, 101], "900 K": [-612, 507, 348, 157]}}, "conductivity_over_relaxation_time_1e18_per_ohm_m_s": {"300 K": [0.023, 0.23, 2.3, 19], "600 K": [0.022, 0.22, 2.2, 19], "900 K": [0.021, 0.21, 2.1, 18]}, "conductivity_over_relaxation_time_by_axis_1e18_per_ohm_m_s": {"best conducting": {"300 K": [0.036, 0.36, 3.6, 30], "600 K": [0.035, 0.34, 3.4, 29], "900 K": [0.033, 0.33, 3.2, 28]}, "second": {"300 K": [0.033, 0.33, 3.3, 27], "600 K": [0.032, 0.32, 3.1, 26], "900 K": [0.03, 0.3, 3.0, 26]}, "third": {"300 K": [null, null, null, 0.0084], "600 K": [null, null, 0.00042, 0.0088], "900 K": [1.7e-05, 5.5e-05, 0.00057, 0.0097]}}, "undoped_seebeck_coefficient_microvolt_per_K": {"900 K": -279}, "undoped_seebeck_coefficient_with_scattering_by_density_of_states_microvolt_per_K": {"900 K": -649}, "undoped_seebeck_coefficient_by_axis_microvolt_per_K": {"best conducting": {"900 K": -147}, "second": {"900 K": -58}, "third": {"900 K": -893}}, "undoped_conductivity_over_relaxation_time_1e18_per_ohm_m_s": {"900 K": 0.001}, "undoped_conductivity_over_relaxation_time_by_axis_1e18_per_ohm_m_s": {"best conducting": {"900 K": 0.0013}, "second": {"900 K": 0.0011}, "third": {"900 K": 0.00069}}, "undoped_carriers_of_each_sign_per_cm3": {"900 K": 1.7e+16}, "fermi_level_below_the_valence_band_top_eV": {"300 K": [-0.12, -0.06, 0.02, 0.25], "600 K": [-0.27, -0.15, -0.02, 0.25], "900 K": [-0.44, -0.26, -0.07, 0.24]}, "conductivity_mass_in_electron_masses": {"300 K": [1.2, 1.2, 1.2, 1.5], "600 K": [1.3, 1.3, 1.3, 1.5], "900 K": [1.3, 1.3, 1.4, 1.6]}, "seebeck_mass_in_electron_masses": {"300 K": [1.7, 1.6, 1.5, 0.85], "600 K": [1.3, 1.3, 1.3, 0.89], "900 K": [1.2, 1.2, 1.1, 0.92]}, "highest_power_factor_over_relaxation_time_1e10_W_per_m_K2_s": {"300 K": 6.1, "600 K": 12, "900 K": 17}, "doping_at_that_power_factor_per_cm3": {"300 K": 9e+19, "600 K": 2e+20, "900 K": 3e+20}, "seebeck_coefficient_at_that_power_factor_microvolt_per_K": {"300 K": 170, "600 K": 172, "900 K": 173}, "gap_of_these_bands_eV": 1.39}, "ground_state": {"method": "r²SCAN+rVV10", "program": "our DFT code", "energy_above_hull_meV_per_atom": 41, "magnetic_order": "none"}, "notes_on_the_results": {"notes": ["The bands have a gap of 1.39 eV, against a gap of 1.59 eV without spin–orbit coupling.", "Within 0.3 eV of their top, the valence bands have maxima at the zone-boundary point k = (1, 0, 0) (one valley). Here k is in the reciprocal axes of the conventional cell. Valleys with a barrier of under 15 meV between them count as one. Where two bands cross, the interpolation can make the crossing look like a valley.", "The sums count the calculated bands' states within 1.2 eV of the band edges, with BoltzTraP2's limit on the Fermi function's argument (fd._FD_XMAX) set to 60. For the second set, our script finds the mean squared velocity at each energy in bins of 0.005 meV, on up to eight randomly shifted k-meshes.", "BoltzTraP2 interpolated the bands from 1,392 k-points that symmetry leaves distinct, and misses further points near the edges by about 1 meV. The crystal's lattice planes lie up to 9.4 Å apart, so each k-point near a band edge was put on a line of 16 across the zone, at right angles to those planes. As a check, the sums were repeated with lines of half as many, and with a Fourier series that is smoother from one line to the next, each time with other random shifts. That changes the given tables of Seebeck coefficients and conductivities by 5% or less, with a coefficient's size taken as at least 86 μV/K and at most 500. Any that it changes by over 5%, or doesn't give, is null, as is an axis's coefficient wherever its conductivity is. So is any mass or power factor that rests on one, or itself changes by over 10%, or whose best doping isn't settled.", "The undoped values hang on the gap, and the coefficient above all on the assumption that electrons and holes have the same relaxation time. At 900 K they hold only for a perfect crystal, since a real one's defects can outnumber so few carriers. At 300 and 600 K so few carriers cross the gap that they aren't given.", "The values without an axis are for grains of all orientations side by side. In so low a symmetry the axes are the conductivity's principal ones, which are found anew at each doping and temperature. It can conduct under 5% as well along the third as it does at best, so the coefficient there is of little use, and a few carriers of the other sign can set it.", "The remaining notes are on the crystal's structure and ground state.", "Only estimates put some other structures of this formula higher, so one may still be lower. They rest partly on a stored DFT result in VASP's r²SCAN+rVV10, shifted by a fit to the scale of our DFT code's r²SCAN+rVV10, and partly on structures that a learned potential relaxed, and DFT didn't."]}, "run_times": {"this_property": ["Our DFT code, r²SCAN single point, 2 runs (10 atoms): 10 s (72 k-points) and 24 s (288 k-points) on 4 vCPUs (Intel Xeon).", "Our DFT code, r²SCAN single point with band energies, 2 runs (10 atoms, 72 k-points): 15 s (bands at 11 k-points) and 29 s (bands at 133 k-points) on 4 vCPUs (Intel Xeon).", "Our DFT code, r²SCAN+SOC single point with band energies, 4 runs (10 atoms, 72 k-points): from 9 s (bands at 5 k-points) to 40 s (bands at 139 k-points) on 16 vCPUs, summing to 88 s.", "Our DFT code, r²SCAN+SOC single point with band energies, 5 runs (10 atoms, 72 k-points): from 2.3 min to 6.0 min (both of those: bands at 230 k-points) on 4 vCPUs (Intel Xeon), summing to 23 min.", "BoltzTraP2, band interpolation and Boltzmann transport (10 atoms, 10 bands, 1,392 irreducible k-points): 1.9 min on 16 vCPUs (AMD EPYC).", "BoltzTraP2, band interpolation and Boltzmann transport, 2 runs (10 atoms, 10 bands): 71 s (1,392 irreducible k-points) and 83 s (720 irreducible k-points) on 4 vCPUs (AMD EPYC).", "BoltzTraP2, band interpolation and search for valleys (10 atoms, 10 bands, 246 irreducible k-points): 14 s on 4 vCPUs (AMD EPYC).", "Together these used 2.7 vCPU-hours."]}}